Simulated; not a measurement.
{"formula": "Li4GeV2SiO10", "space_group": "P-4m2", "property": "band gap", "method": {"name": "HSE06, without phonons or spin–orbit coupling", "program": "dft", "known_error": "In our tests on seven magnetic oxides of Ti or V, HSE06's gap was 0.9 to 2.2 eV wider than the measured one."}, "notes": ["Whether the gap is direct is judged in the zone of the magnetic cell, which is twice as large as the crystal's primitive cell and folds its bands.", "Excitations within a partly filled d shell can absorb light far below this gap.", "The remaining notes are on the crystal's structure and ground state.", "r²SCAN+U can choose the wrong magnetic order, or give one to a crystal that really has none.", "A U can give moments to a compound with one d electron that really has none, as it does the metal SrVO₃, and VO₂, whose ions really pair."], "structure": {"cell": {"a": 6.42, "c": 4.488}, "sites": [["Li", "4h", 0.2447, 0.2447, 0], ["Ge", "1c", 0.5, 0.5, 0.5], ["V", "2g", 0, 0.5, 0.4104], ["Si", "1d", 0, 0, 0.5], ["O", "2g", 0, 0.5, 0.7751], ["O", "4j", 0.2048, 0, 0.7162], ["O", "4k", 0.2843, 0.5, 0.2628]], "relaxed_in": "r²SCAN+U (U = 1 eV on V)", "starting_structure": "a calculated one from the Materials Project"}, "values": {"band_gap_eV": 3.83, "gap_type": "indirect", "least_direct_gap_eV": 3.91, "sizes_of_the_largest_moments_within_atomic_spheres_μB": {"V": 0.71}}, "ground_state": {"method": "r²SCAN+U", "program": "dft", "energy_above_hull_meV_per_atom": 3, "band_gap_eV": 2.15, "magnetic_order": "antiferromagnetic"}, "run_times": {"this_property": ["HSE06 single point with band energies (36 atoms, 45 k-points, bands at 7 k-points, spin-polarised): 74 s on 16 vCPUs (AMD EPYC)."]}}